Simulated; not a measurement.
{"formula": "ZnGa2Te3S", "space_group": "P1", "property": "lattice thermal conductivity", "of": {"temperature_K": 600}, "method": {"name": "the phonons' Boltzmann equation with three-phonon, four-phonon and isotope scattering, and wave-like tunnelling between branches, on forces from r²SCAN+rVV10", "program": "The DFT code, phono3py 4.13 and FourPhonon 1.3, with our own scripts for the force constants", "known_error": "In our test of r²SCAN near 300 K on 44 crystals that are bonded in three dimensions, it lay typically 13% above single crystals' measured values and 50% above polycrystals', and one in ten was off by a factor of 2."}, "notes": ["Te and S are ordered here on sites with like surroundings, over which a real sample may mix them at random. The conductivity is the ordered model's. Scattering by disorder is left out, so the disordered alloy's may be several times lower, above all where it mixes unlike masses.", "The conductivity is a mean over directions, for the perfect lattice as it is at 0 K, whether or not that survives to this temperature.", "The force constants were fitted to the forces in 296 randomly displaced supercells, with Born charges found by perturbation theory with r²SCAN.", "The strongest bonds set the cubic forces' share, which says little of a loosely held atom.", "The carriers' medians are weighted by the heat that each mode carries, and that of the free path needn't be the product of the other two. These medians follow whichever modes still carry the heat, so more scattering can raise them.", "Branches are counted from the lowest at each wavevector.", "The phonons' mesh has 1,573 wavevectors, and a listed mode's share of the heat is that of all its equivalent wavevectors together. The modes nearest Γ also stand for the longer waves that the mesh misses, so their shares, and those of the lowest frequencies, depend on the mesh.", "Tunnelling between branches is in the conductivity, and is left out of the shares of the heat and of the medians.", "An element's sites are numbered in the order in which the structure lists them.", "Wavevectors q are in the reciprocal axes of the conventional cell.", "The values leave out spin–orbit coupling.", "The remaining notes are on the crystal's structure and ground state.", "The gap in r²SCAN+rVV10 is typically 20 to 30% too narrow, by our tests.", "With spin–orbit coupling a gap in r²SCAN+rVV10 is usually too narrow, so it needn't be nearer the real one than the gap without."], "structure": {"cell": {"a": 5.817, "b": 5.843, "c": 6.986, "alpha": 114.53, "beta": 113.03, "gamma": 91.38}, "sites": [["Zn", "1a", 0, 0, 0], ["Ga", "1a", 0.5345, 0.5364, 0.0028], ["Ga", "1a", 0.7601, 0.3014, 0.5267], ["Te", "1a", 0.147, 0.1331, 0.7376], ["Te", "1a", 0.3871, 0.8898, 0.2806], ["Te", "1a", 0.9236, 0.4291, 0.2779], ["S", "1a", 0.6452, 0.6459, 0.7617]], "relaxed_in": "r²SCAN+rVV10", "starting_structure": "a calculated one from the Open Quantum Materials Database"}, "values": {"conductivity_W_per_m_K": 3.3, "conductivity_by_axis_W_per_m_K": {"a": 3.1, "b": 3.0, "c": 3.5}, "principal_conductivities_W_per_m_K": [2.7, 3.3, 3.7], "isotopically_pure_conductivity_W_per_m_K": 3.3, "conductivity_in_100_nm_grains_W_per_m_K": 2.0, "conductivity_by_axis_within_one_100_nm_grain_W_per_m_K": {"a": 1.9, "b": 1.9, "c": 2.2}, "frequency_below_which_heat_is_carried_in_100_nm_grains_cm-1": {"50%": 42, "90%": 74}, "percent_of_heat_by_the_lowest_three_branches_in_100_nm_grains": 82, "lattice_thermal_diffusivity_mm2_per_s": 2.2, "isochoric_heat_capacity_MJ_per_m3_K": 1.48, "heat_carriers": {"median_free_path_nm": 48, "median_speed_km_per_s": 1.9, "median_lifetime_ps": 21, "percent_of_heat_capacity_that_carries_half_the_heat": 1.1}, "frequency_below_which_heat_is_carried_cm-1": {"50%": 36, "90%": 64}, "percent_of_heat_by_frequency_cm-1": {"0 to 10": 3, "10 to 20": 19, "20 to 30": 17, "30 to 40": 19, "40 to 50": 21, "50 to 60": 9, "60 to 70": 4, "70 to 80": 3, "over 80": 5}, "percent_of_heat_by_branch": {"1": 35, "2": 29, "3": 24, "4": 2, "5": 2, "6": 2, "7 to 21": 5}, "modes_that_carry_the_most_heat": [{"branch": 3, "at": "q = (1/13, 0, 0)", "equivalent_wavevectors": 2, "frequency_cm-1": 17, "speed_km_per_s": 3.5, "lifetime_ps": 95, "percent_of_heat": 1.7}, {"branch": 3, "at": "q = (0, 0, 1/11)", "equivalent_wavevectors": 2, "frequency_cm-1": 18, "speed_km_per_s": 3.6, "lifetime_ps": 82, "percent_of_heat": 1.6}, {"branch": 1, "at": "q = (1/13, 0, −1/11)", "equivalent_wavevectors": 2, "frequency_cm-1": 9, "speed_km_per_s": 1.8, "lifetime_ps": 320, "percent_of_heat": 1.5}, {"branch": 1, "at": "q = (1/13, 0, 0)", "equivalent_wavevectors": 2, "frequency_cm-1": 10, "speed_km_per_s": 2.5, "lifetime_ps": 160, "percent_of_heat": 1.5}, {"branch": 1, "at": "q = (0, 1/11, 0)", "equivalent_wavevectors": 2, "frequency_cm-1": 10, "speed_km_per_s": 2.2, "lifetime_ps": 170, "percent_of_heat": 1.4}, {"branch": 3, "at": "q = (0, 1/11, −1/11)", "equivalent_wavevectors": 2, "frequency_cm-1": 20, "speed_km_per_s": 3.4, "lifetime_ps": 60, "percent_of_heat": 1.2}, {"branch": 1, "at": "q = (0, 1/11, −1/11)", "equivalent_wavevectors": 2, "frequency_cm-1": 11, "speed_km_per_s": 2.5, "lifetime_ps": 110, "percent_of_heat": 1.2}, {"branch": 3, "at": "q = (1/13, 0, −1/11)", "equivalent_wavevectors": 2, "frequency_cm-1": 22, "speed_km_per_s": 3.9, "lifetime_ps": 44, "percent_of_heat": 1.0}], "heat_capacity_weighted_anharmonic_linewidth_percent_of_frequency": 2.7, "that_linewidth_without_four_phonon_scattering_percent": 1.7, "cubic_forces_at_classical_thermal_displacements_percent_of_harmonic": 26, "four_phonon_percent_of_heat_carrying_phonons_scattering": 15, "tunnelling_percent_of_conductivity": 2}, "ground_state": {"method": "r²SCAN+rVV10", "program": "dft", "energy_above_hull_meV_per_atom": 29, "magnetic_order": "none"}, "notes_on_the_results": {"notes": ["The direction of the lowest principal value lies 43° from b.", "The conductivity would be 19% higher without four-phonon scattering, and 1% lower in the relaxation-time approximation.", "Our own correction for the longest sound waves, which phono3py's mesh samples poorly, gives 10% of the conductivity.", "The grains' walls are taken to scatter every phonon. The conductivity in grains includes 0.08 W/(m K) of tunnelling, which was calculated again with the walls' scattering added to the modes' widths. The values by axis within one grain include tunnelling.", "By the fitted force constants, the lowest optical mode at Γ is 65 cm⁻¹, with 63% of its kinetic energy on Te (26% on Te2 and 20% on Te3), 20% on Zn and 14% on Ga; and the lowest mode of the waves that double the cell, at q = (1/2, 1/2, 0), is 37 cm⁻¹, with 65% of its kinetic energy on Te (27% on Te3 and 25% on Te2) and 24% on Ga (15% on Ga2). Under 40 cm⁻¹ the fit can be off by tens of cm⁻¹, and can hide a weak instability. A mode can be low because its atoms are heavy, so these shares needn't show which atom is held most loosely.", "A separate calculation of its harmonic spectrum, by frozen waves, found no imaginary mode at its own wavevectors."]}, "run_times": {"this_property": ["Drawing of randomly displaced supercells: 1 s on 4 vCPUs (AMD EPYC).", "r²SCAN+rVV10 single point, 208 runs: from 6 s (28 atoms, 9 k-points) to 16 s (35 atoms, 12 k-points) on 16 vCPUs, summing to 32 min.", "r²SCAN+rVV10 single point, 92 runs: from 15 s (21 atoms, 9 k-points) to 24 s (28 atoms, 2×2×2 k-mesh) on 4 vCPUs (AMD EPYC), summing to 29 min.", "r²SCAN DFPT permittivity and Born charges with their ground state (7 atoms, 96 k-points, 294-point k-mesh for the density and further k-points of its own for the field's response): 91 s on 16 vCPUs (AMD EPYC).", "phono3py and FourPhonon, phonon Boltzmann transport with three-phonon scattering and randomly sampled four-phonon processes, after a fit of force constants to given forces (7 atoms, 1,573 three-phonon q-points): 11 min on 16 vCPUs (AMD EPYC).", "Together these used 14 vCPU-hours."]}}